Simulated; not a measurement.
{"formula": "BaNbF6", "space_group": "P-1", "property": "magnetic ground state among collinear orders", "method": {"name": "r²SCAN", "program": "dft", "known_error": "On insulators without a U in our tests, it told rightly whether a magnet has a net moment or is an antiferromagnet in 124 of 135, missed measured ordered moments by 0.4 μB on average, and gave an order to 9 of 22 that really have none. Its competing phases and elements may have used any of our builds. Put on one zero, their energies agreed within 0.13 meV per atom in nine of ten, but about one magnetic run in fifty ended in another state."}, "notes": ["The moments are spins alone, and a site's is that within a sphere whose radius is about 0.4 of its atom's shortest bond. That holds only a third to three quarters of a 4d or 5d ion's spin."], "caution": "Some of these results are doubtful; see the notes after them.", "values": {"magnetic_order": "antiferromagnetic", "kind_of_order_is_decided_in_this_method": false, "net_moment_μB_per_formula_unit": 0.0, "site_moments_μB": {"Nb": [0.46, -0.46]}, "list_of_orders": [{"order": "the ground state's order (spins opposed in none of the Nb–Nb pairs at 4.82 Å, all at 4.84 Å and all at 5.17 Å)", "energy_meV_per_magnetic_atom": -0.4}, {"order": "spins opposed in all of the Nb–Nb pairs at 4.82 Å, all at 4.84 Å and all at 5.17 Å", "energy_meV_per_magnetic_atom": -0.4}, {"order": "spins opposed in none of the Nb–Nb pairs at 4.82 Å, all at 4.84 Å and none at 5.17 Å", "energy_meV_per_magnetic_atom": -0.4}, {"order": "spins opposed in all of the Nb–Nb pairs at 4.82 Å, all at 4.84 Å and none at 5.17 Å", "energy_meV_per_magnetic_atom": -0.3}, {"order": "parallel spins", "energy_meV_per_magnetic_atom": 0}]}, "structure": {"cell": {"a": 4.82, "b": 4.842, "c": 5.17, "alpha": 83.63, "beta": 97.1, "gamma": 82.55}, "sites": [["Ba", "1a", 0, 0, 0], ["Nb", "1h", 0.5, 0.5, 0.5], ["F", "2i", 0.1668, 0.728, 0.5734], ["F", "2i", 0.26, 0.4397, 0.1693], ["F", "2i", 0.435, 0.1632, 0.739]], "relaxed_in": "r²SCAN", "starting_structure": "a calculated one from the Alexandria database"}, "ground_state": {"method": "r²SCAN", "program": "dft", "energy_above_hull_meV_per_atom": 33}, "notes_on_the_results": {"notes": ["By their coarse meshes of k-points, the list's energies can be several meV off.", "The lowest orders that were compared lie within 1 meV per magnetic atom of each other, so in this method the crystal would order only below about 10 K, if at all, unless other pairs of spins couple more strongly.", "The crystal's relaxation moved far from the starting structure.", "The magnetic order is undecided, since the lowest states are too close to rank with confidence. One of them has a net moment of 1.0 μB per formula unit, and the values are for another. Spins are parallel out to 4.82 Å, and opposed in all of the Nb–Nb pairs at 4.84 Å and in all at 5.17 Å. The spins form alternating (011) layers, 3.7 Å apart.", "This is the lowest state found from 13 collinear starts. The list's distances and energies, per Nb, are from rougher runs with fewer k-points, on the structure relaxed from parallel spins. With the full k-points, and relaxed only where that promised a gain, this state lies 0.4 meV per Nb below parallel spins. Relaxing this order promised next to no gain, so its structure is the one to which the parallel start relaxed. The gap depends on the order: in r²SCAN and on the same k-points, another state, with a net moment of 1.0 μB per formula unit, has a gap that is 0.08 eV narrower. In the rougher runs, an opposed order at −0.4 meV per Nb has a gap in r²SCAN that is 0.14 eV wider than parallel spins'. The list leaves out further states, from −0.1 up.", "Without a U, the gap in r²SCAN of a compound with moments on an open d shell can be several times too narrow."]}}